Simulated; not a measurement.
{"material": "amorphous In₃SbTe₂", "nominal_atomic_percent": {"In": 50.0, "Sb": 16.67, "Te": 33.33}, "how_its_cells_were_made": "A learned potential (a NEP) cooled 6 melts of about 102 atoms (starting temperature 1200 K) at 0.7 to 2.1 K/ps, under 0.3 GPa, and another, PET-MAD, annealed them. VASP, in r²SCAN+rVV10 without spin, then relaxed each glass's atoms and volume at 0 K. The melts were cooled under a load, which was chosen to bring six trial glasses near their measured densities. So fast a quench leaves more disorder than a real glass has, and the composition may really crystallise or unmix.", "cell": "Number 2 of 6. One cell's values scatter about the glass's.", "atoms_in_the_cell": {"In": 51, "Sb": 17, "Te": 34}, "structure": {"method": "A learned potential's quench, last relaxed in r²SCAN+rVV10 by our DFT code.", "cubic_cell_side_angstrom": 14.86, "positions_angstrom": {"In": [[11.29, 8.79, 2.41], [0.38, 2.85, 11.41], [3.08, 13.65, 2.37], [1.47, 9.46, 3.54], [1.84, 10.57, 6.53], [9.63, 10.51, 5.6], [3.23, 4.47, 0.15], [11.02, 7.4, 12.02], [13.03, 12.42, 9.31], [2.78, 4.17, 10.86], [12.09, 0.63, 14.28], [8.67, 0.04, 11.11], [8.34, 4.77, 7.4], [4.5, 3.4, 6.75], [13.78, 0.55, 12.03], [0.86, 10.39, 14.12], [7.35, 13.87, 3.64], [3.58, 7.17, 0.96], [13.07, 0.08, 8.19], [12.14, 11.76, 4.79], [2.51, 13.13, 10.07], [14.71, 6.65, 13.34], [14.01, 6.0, 2.28], [9.05, 1.04, 2.72], [4.41, 7.64, 8.68], [5.23, 10.89, 5.73], [5.57, 11.53, 0.07], [0.45, 8.41, 9.95], [3.71, 0.65, 13.93], [10.3, 4.06, 11.11], [4.7, 3.3, 12.79], [1.57, 7.49, 5.99], [11.2, 6.5, 5.53], [14.41, 12.19, 1.02], [14.41, 4.61, 6.44], [8.62, 2.02, 0.08], [7.77, 7.82, 6.87], [3.18, 9.82, 12.44], [10.93, 9.66, 8.15], [2.36, 1.78, 4.69], [12.29, 3.61, 2.15], [11.84, 11.86, 13.13], [14.21, 0.43, 4.69], [0.47, 2.42, 2.18], [5.11, 4.29, 4.11], [2.71, 1.45, 7.85], [13.93, 6.41, 8.57], [6.78, 9.93, 11.14], [3.7, 13.26, 5.12], [8.53, 11.7, 0.51], [10.12, 2.29, 7.43]], "Sb": [[5.71, 6.22, 12.38], [3.85, 12.67, 12.8], [9.11, 7.55, 3.92], [8.3, 5.77, 13.5], [0.81, 8.0, 1.0], [6.88, 7.29, 10.02], [10.28, 11.79, 9.95], [5.47, 8.65, 14.01], [7.01, 4.73, 0.98], [6.83, 10.99, 8.13], [8.25, 8.23, 0.08], [5.76, 6.76, 2.77], [9.48, 5.02, 2.51], [6.42, 12.76, 11.63], [9.09, 12.73, 7.49], [7.67, 0.39, 8.34], [5.49, 13.39, 9.03]], "Te": [[13.63, 10.46, 7.38], [5.76, 0.33, 5.61], [0.43, 3.9, 14.44], [11.42, 11.47, 1.46], [1.68, 13.67, 7.11], [11.14, 3.36, 14.15], [4.76, 8.03, 5.82], [11.01, 6.83, 8.38], [13.35, 5.1, 11.15], [14.83, 12.27, 3.89], [13.31, 8.07, 4.4], [14.82, 2.33, 8.12], [7.43, 11.0, 3.78], [2.79, 5.32, 8.2], [14.78, 12.74, 11.51], [9.27, 9.9, 12.85], [2.82, 10.05, 9.43], [9.51, 14.18, 13.82], [3.88, 2.49, 2.17], [3.11, 10.9, 1.56], [1.1, 14.74, 0.55], [11.95, 3.75, 5.32], [3.28, 1.01, 10.64], [1.38, 4.94, 4.29], [7.38, 2.44, 12.42], [5.75, 14.22, 1.21], [6.38, 3.18, 8.86], [2.32, 6.98, 11.8], [13.58, 9.2, 12.16], [11.94, 0.66, 2.32], [11.31, 14.7, 5.94], [8.11, 3.33, 4.42], [11.38, 1.19, 10.35], [11.55, 6.95, 0.32]]}}, "density": {"method": "The volume that VASP's r²SCAN+rVV10 gave after the learned potential's quench.", "known_error": "It was about 4% under the measured density in 32 chalcogenide glasses and films.", "g_per_cm3": 6.21}, "thermal_conductivity": {"method": "Calculated by the harmonic theory of Allen and Feldman, in r²SCAN+rVV10 without spin, by our plane-wave PAW DFT code. That relaxed the cell's atoms again at its volume, to 0.003 eV/Å, and found its force constants by perturbation theory, at 300 eV and Γ. They were interpolated to 4×4×4 wavevectors. The long-ranged forces of the Born charges are left out in this cell, where the filled and empty levels at that k-point, which may be a defect's, lie within 0.5 eV, and the levels there are smeared by 0.05 eV. A mode's diffusivity sums its couplings to the others by the heat flux, and we gave that sum's delta function a Gaussian's standard deviation of 0.26 meV, which is four spacings of the lower half of the modes. The modes have Bose–Einstein statistics, and the structure is frozen at every temperature. Anharmonicity, the long free paths of sound waves, any electrons' heat and a film's interfaces are left out.", "known_error": "It usually reads low, and it failed its check on changes. For about 35 chalcogenide glasses and films at room temperature, it gave a median of about 0.75 of the measured value, and 0.6 to 1.15 for eight in ten. Most bulk selenides read about 0.7, as did Ge₂Sb₂Te₅, the best-measured film, while one laboratory's films and two Te-rich glasses mostly read high. It followed the changes among bulk Ge–Ga–Se glasses, but among like tellurides it did worse than assuming none. Other temperatures are unchecked, and many such glasses soften or crystallise below 600 K.", "at_300_k_w_per_m_k": 0.178, "along_x_y_and_z_at_300_k_w_per_m_k": [0.167, 0.191, 0.176], "by_temperature_w_per_m_k": {"100 K": 0.167, "150 K": 0.174, "200 K": 0.176, "250 K": 0.177, "300 K": 0.178, "400 K": 0.179, "500 K": 0.179, "600 K": 0.179}}, "notes_on_the_results": {"remarks": ["1 of the 6 melts showed Bragg peaks at first, and ended amorphous only when cooled again, faster."]}, "run_times": ["r²SCAN+rVV10 relaxation, perturbation theory and Allen–Feldman sums in our DFT code (102 atoms): 2,679 s on 16 vCPUs (AMD EPYC)."]}